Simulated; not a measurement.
{"formula": "C9H14ClNO4S2", "space_group": "P-1", "property": "refractive index and optical absorption", "method": {"name": "r²SCAN+rVV10 by independent particles, moved to HSE06's gap, without excitons, local fields, phonons or spin–orbit coupling", "program": "dft", "known_error": "In our tests on three crystals of molecules or rare-gas atoms the refractive index was 6 to 9% too high, partly because their relaxed cells are denser than the measured ones."}, "notes": ["Local fields, which are strong in a molecule or a molecular ion, would lower the index most along its bonds, and can halve the birefringence, though they hardly changed a carbonate's.", "The onsets rest on HSE06's gap, which is too narrow in such crystals, and leave out excitons, which lower a real edge and so take back much of that error, or reverse it. In our two tests, that gap lay 0.3 and 0.4 eV above the measured edge of absorption.", "Coordinates of k are in the reciprocal axes of the conventional cell.", "The remaining notes are on the crystal's structure and ground state.", "In a crystal of molecules, the gap in r²SCAN+rVV10 was typically 35 to 45% narrower than by G₀W₀ in our tests."], "values": {"refractive_index_at_long_wavelengths": 1.73, "electronic_permittivity": 2.99, "refractive_index_at_589_nm": 1.76, "refractive_index_at_589_nm_by_polarisation": {"at 57° from c": 1.62, "at 33° from b": 1.8, "at 38° from c": 1.86}, "birefringence_at_long_wavelengths": 0.22, "birefringence_at_589_nm": 0.245, "abbe_number": 32, "onset_of_direct_absorption_at_1_per_μm_eV": 4.95, "onset_above_band_gap_eV": 0.18, "onset_of_direct_absorption_at_10_per_μm_eV": 5.19, "direct_absorption_at_589_nm_per_μm": 0, "efficiency_of_an_ideal_solar_cell_0.5_μm_thick_by_direct_absorption_percent": 0.0}, "structure": {"cell": {"a": 5.873, "b": 9.291, "c": 11.677, "alpha": 70.92, "beta": 90.66, "gamma": 80.34}, "sites": [["C", "2i", 0.0041, 0.2485, 0.3645], ["C", "2i", 0.0478, 0.3732, 0.4117], ["C", "2i", 0.0823, 0.9888, 0.7223], ["C", "2i", 0.1059, 0.0843, 0.2413], ["C", "2i", 0.1481, 0.2008, 0.2841], ["C", "2i", 0.162, 0.6231, 0.0405], ["C", "2i", 0.1836, 0.8268, 0.6007], ["C", "2i", 0.2274, 0.9438, 0.6425], ["C", "2i", 0.4504, 0.448, 0.8132], ["H", "2i", 0.107, 0.538, 0.6017], ["H", "2i", 0.0639, 0.608, 0.1208], ["H", "2i", 0.0932, 0.3261, 0.5096], ["H", "2i", 0.0559, 0.7022, 0.9607], ["H", "2i", 0.176, 0.0122, 0.0926], ["H", "2i", 0.1872, 0.4286, 0.3673], ["H", "2i", 0.2305, 0.5128, 0.0283], ["H", "2i", 0.2951, 0.2568, 0.2539], ["H", "2i", 0.28, 0.4226, 0.7995], ["H", "2i", 0.3477, 0.1314, 0.1112], ["H", "2i", 0.3904, 0.9438, 0.2038], ["H", "2i", 0.3725, 1.0012, 0.6124], ["H", "2i", 0.4543, 0.5499, 0.2667], ["H", "2i", 0.4392, 0.5551, 0.8341], ["O", "2i", 0.0594, 0.7389, 0.2631], ["O", "2i", 0.1729, 0.0639, 0.9091], ["O", "2i", 0.354, 0.181, 0.7226], ["O", "2i", 0.4562, 0.2858, 0.0472], ["N", "2i", 0.262, 0.0392, 0.158], ["S", "2i", 0.1412, 0.1374, 0.777], ["S", "2i", 0.4005, 0.7115, 0.0616], ["Cl", "2i", 0.3694, 0.7746, 0.5011]], "relaxed_in": "r²SCAN+rVV10", "starting_structure": "a measured one from the Crystallography Open Database"}, "ground_state": {"method": "r²SCAN+rVV10", "program": "dft", "energy_above_hull_meV_per_atom": 210, "magnetic_order": "none"}, "notes_on_the_results": {"notes": ["Every transition is moved up by 0.96 eV, which makes the least direct gap 4.85 eV, as in HSE06. The band gap in HSE06 is 4.77 eV, and without phonons nothing is absorbed between the two.", "The transition across r²SCAN+rVV10's least direct gap, at the zone-boundary point k = (0.5, 0, −0.5), is forbidden or nearly so: its Kane energy 2|p|²/m is under 0.01 eV. The first transition at that point whose mean Kane energy is 1 eV or more lies 0.39 eV higher.", "Some polarisation reaches 1 per μm at 4.92 eV, and at 5.57 eV all of them do, a spread of 0.65 eV. The first polarisation lies at 31° from a and the last at 57° from c, 86° apart.", "Up to 12 eV, the mean ε₂, smoothed by 0.1 eV, has peaks of 3.3 at 5.5 eV, 4.1 at 6.0 eV, 0.76 at 6.9 eV and 1.4 at 8.6 eV.", "The remaining notes are on the crystal's structure and ground state.", "Its volume ends 6% smaller than in the measured structure from which it began. The calculation leaves out thermal and zero-point expansion."]}, "run_times": {"this_property": ["HSE06 single point with band energies (62 atoms, 12 k-points, bands at 6 k-points): 34 s on 32 vCPUs (Intel Xeon).", "r²SCAN+rVV10 single point with independent-particle optics (62 atoms, 36 k-points, 18-point k-mesh for the optics, 244 bands, k·p interpolation between the k-points): 59 s on 16 vCPUs (Intel Xeon).", "r²SCAN+rVV10 single point with independent-particle optics (62 atoms, 36 k-points, 1 k-point for the optics, 93 empty bands): 22 s on 16 vCPUs (AMD EPYC).", "Together these used 40 vCPU-minutes."]}}